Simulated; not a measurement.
{"formula": "Y2AgTe", "space_group": "Cmcm", "property": "relaxed structure and formation energy", "method": {"name": "r²SCAN+rVV10", "program": "dft", "known_error": "On compounds with a large volume per atom in our tests, it missed measured formation enthalpies by 0.06 eV per atom and volumes by 1.7% on average. Its competing phases and elements may have used one too. Put on one zero, their energies agreed within 0.13 meV per atom in nine of ten, but about one magnetic run in fifty ended in another state."}, "notes": ["A learned potential took the relaxation's first steps, and DFT finished it. No distortion of lower symmetry was looked for, except any that an order of spins or orbitals brings, so the crystal may be unstable against one.", "The values with spin–orbit coupling rest on a further run, with no atom moved. All the others leave it out.", "The hull is built from a list of measured and predicted phases of these elements, in the same method. Most of those were relaxed by a learned potential and then loosely by DFT, which in a few left the potential's cell as it was.", "In our tests the cohesive energies of 22 transition metals missed by 0.4 eV per atom on average, and a compound carries its elements' errors in proportion.", "The states at the Fermi level are averaged over about 0.1 eV.", "A label such as Y1 counts that element's sites, in the structure's order.", "The formation energy is relative to hcp Y (ferromagnetic in r²SCAN+rVV10, unlike the real metal; the moments lower that metal by about 40 meV per Y atom), fcc Ag and trigonal Te.", "Our list of phases has no other structure of this formula, so none was compared."], "structure": {"cell": {"a": 4.157, "b": 23.769, "c": 4.348}, "sites": [["Y", "4c", 0, 0.0639, 0.25], ["Y", "4c", 0, 0.3289, 0.25], ["Ag", "4c", 0, 0.4591, 0.25], ["Te", "4c", 0, 0.1951, 0.25]], "relaxed_in": "r²SCAN+rVV10", "before_relaxation": {"source": "a calculated one from the Alexandria database", "space_group": "Cmcm", "cell": {"a": 4.181, "b": 23.922, "c": 4.387}, "sites": [["Y", "4c", 0, 0.0649, 0.25], ["Y", "4c", 0, 0.328, 0.25], ["Ag", "4c", 0, 0.4589, 0.25], ["Te", "4c", 0, 0.1954, 0.25]]}}, "values": {"formation_energy_eV_per_atom": -0.927, "energy_above_hull_meV_per_atom": 21, "cohesive_energy_eV_per_atom": 4.52, "band_gap_eV": 0.0, "states_at_fermi_level_per_eV_per_atom": 0.57, "unenhanced_sommerfeld_coefficient_mJ_per_K2_per_mol_of_atoms": 1.34, "density_g_per_cm3": 6.39, "volume_Å3_per_atom": 26.84, "magnetic_order": "none", "formation_energy_with_spin_orbit_eV_per_atom": -0.924, "band_gap_with_spin_orbit_eV": 0.0, "states_at_fermi_level_with_spin_orbit_per_eV_per_atom": 0.57, "dimensions_of_bonding": 3, "is_polar": false, "nearest_neighbours_Å": {"Ag–Ag": 2.92, "Y–Ag": 3.06, "Y–Te": 3.06}, "neighbours": {"Y1": "6 Ag (4 at 3.06 and 2 at 3.25 Å) and 1 Te at 3.12 Å", "Y2": "5 Te (4 at 3.06 and 1 at 3.18 Å) and 1 Ag at 3.09 Å", "Ag": "2 Ag at 2.92 Å and 7 Y (4 at 3.06, 1 at 3.09 and 2 at 3.25 Å)", "Te": "6 Y (4 at 3.06, 1 at 3.12 and 1 at 3.18 Å) [TeY₆ octahedron, angles 79 to 101°]"}, "shortest_distances_of_other_pairs_Å": {"Y–Y": 3.74}, "lowest_mixture_of_other_formulas": [{"formula": "YAg", "space_group": "Pm-3m", "share_of_atoms": 0.5, "formation_energy_eV_per_atom": -0.317, "structure_is_from": "the Materials Project"}, {"formula": "YTe", "space_group": "P6_3/mmc", "share_of_atoms": 0.5, "formation_energy_eV_per_atom": -1.578, "structure_is_by_analogy": true}], "energy_above_that_mixture_meV_per_atom": 21}, "notes_on_the_results": {"notes": ["Through its 1 Te, Y1 shares corners with 5 Y (Y–Te–Y 79 to 180°). Through its 5 Te, Y2 shares edges with 8 Y, and corners with 9 Y (Y–Te–Y 79 to 180°). That count leaves out Ag.", "The YTe in the mixture lies 35 meV per atom below a measured form, which is in space group Fm-3m (COD 9008769).", "The relaxed crystal is itself among the listed phases, one from Alexandria.", "No lower state came from starting with parallel or opposed spins."]}, "run_times": {"relaxation_and_ground_state": ["The learned potential PET-MAD, first guess at the structure, which DFT may not use (8 atoms): 13 s on 4 vCPUs (AMD EPYC).", "r²SCAN+rVV10 single point, 9 runs (8 atoms): from 11 s (160 k-points, light settings) to 49 s (160 k-points, spin-polarised, light settings) on 4 vCPUs (AMD EPYC), summing to 4.0 min.", "r²SCAN+rVV10 single point, 3 runs: from 12 s (8 atoms, 480 k-points) to 46 s (16 atoms, 144 k-points, spin-polarised, light settings) on 16 vCPUs, summing to 88 s.", "r²SCAN+rVV10 relaxation, 2 runs (8 atoms, 5 steps): 11 s (243 k-points) and 17 s (480 k-points) on 16 vCPUs (AMD EPYC).", "r²SCAN+rVV10 single point with band energies (8 atoms, 200 k-points, bands at 236 k-points): 11 s on 16 vCPUs (AMD EPYC).", "r²SCAN+rVV10 single point with density of states (8 atoms, 100 k-points, 800-point k-mesh for the density of states): 8 s on 16 vCPUs (AMD EPYC).", "r²SCAN+rVV10+SOC single point with density of states (8 atoms, 100 k-points, 800-point k-mesh for the density of states): 25 s on 16 vCPUs (AMD EPYC).", "Together these used 60 vCPU-minutes."]}}